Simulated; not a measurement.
{"formula": "Al5As3S3", "space_group": "Pmm2", "property": "point defect", "of": {"defect": "Mn on Al's site", "site": ["Al", "2h", 0.5, 0.1755, 0.5045]}, "method": {"name": "HSE06 supercell at one k-point, with the atoms held where r²SCAN left them after a search in PBEsol, and corrected for its size", "program": "VASP 6.6.1, with our DFT code for the band gap and the permittivities, and pydefect 0.10.1 for the correction", "known_error": "Twelve levels of V to Ni in five semiconductors, none an oxide or halide, lay 0.2 eV too near the valence band on average and up to 0.75."}, "notes": ["VASP then ran HSE06 on four of the defect's structures and on the perfect cell, with the atoms held. Those are the states that were stable in r²SCAN or might become so, with any other spin that lay lowest in PBEsol but that neither of the two could hold, and the hybrid hasn't tested any other charge. The valence-band top is the perfect cell's highest level, moved by r²SCAN's step from its k-point to the true top, and the gap of 2.3 eV is HSE06's by our DFT code.", "Where Mn has a partly filled d or f shell, its levels are less sure, since its structures and spins come from semilocal functionals, and a hybrid too can misplace such a shell.", "Only the nearest neighbours are listed, so longer bonds may be left out.", "The remaining notes are on the crystal's structure and ground state.", "The gap in r²SCAN is typically 20 to 30% too narrow, by our tests."], "values": {"host_band_gap_eV": 2.31, "stable_charges": [0, -1], "transition_levels": [{"charges": "0/-1", "above_valence_band_eV": 0.59, "below_conduction_band_eV": 1.72}]}, "structure": {"cell": {"a": 3.878, "b": 11.617, "c": 5.583}, "sites": [["Al", "1a", 0, 0, 0], ["Al", "2g", 0, 0.3462, 0.0311], ["Al", "2h", 0.5, 0.1755, 0.5045], ["As", "1c", 0.5, 0, 0.2621], ["As", "2g", 0, 0.178, 0.7641], ["S", "1b", 0, 0.5, 0.8066], ["S", "2h", 0.5, 0.3367, 0.2687]], "relaxed_in": "r²SCAN", "starting_structure": "a calculated one, made by putting other elements into a structure from the Materials Project or the Crystallography Open Database and relaxing it with the learned potential PET-OMat"}, "ground_state": {"method": "r²SCAN", "program": "our DFT code", "energy_above_hull_meV_per_atom": 25, "magnetic_order": "none"}, "notes_on_the_results": {"notes": ["Charges from +4 to −2 were calculated, in a supercell of 55 atoms whose images lie 9.6 Å apart. There, at one mean-value k-point, away from Γ, VASP relaxed 41 defect structures with PBEsol, and then, with r²SCAN, the best at each charge that the defect held. A relaxation stops, often at its first step in the second functional, once it is predicted to gain under 4 meV more in the first or 8 meV in the second, and that gain is counted. One that runs out of steps may have up to 50 meV left. The size correction (after Kumagai and Oba) uses a static permittivity of 8.0 to 9.6 by axis. Of three sites it is on the one that is lowest at a charge of +4, by 0.04 and 0.05 eV in PBEsol. Its other charges were started only there, and on another site its levels may differ.", "As the Fermi level rises through the gap, the defect's charge goes from 0 to −1. (0/−1) lies 0.59 eV above the valence-band top and 1.72 eV below the conduction-band bottom. No positive state was found to be stable in the gap (though the crossing (+1/0) lies only 0.24 eV inside the valence band).", "Counting from the valence-band top, the study from r²SCAN's energies, in the same gap, has (+1/0) at 0.03 eV; (0/−1) at 0.79 eV.", "At a charge of 0, with four unpaired electrons and 90% of the atoms' spin on one Mn, it has 1 S at 2.34 Å and 3 As at 2.47 Å, where Al had 1 S at 2.29 Å and 3 As at 2.42 to 2.45 Å. At a charge of −1, with five unpaired electrons and 98% of the atoms' spin on one Mn, it has 1 S at 2.36 Å and 3 As at 2.50 Å, where Al had 1 S at 2.29 Å and 3 As at 2.42 to 2.45 Å.", "In HSE06 some of the charge is in a band at a charge of +4, so that state is left out."]}, "run_times": {"this_property": ["Our DFT code, r²SCAN single point (11 atoms, 32 k-points): 7 s on 4 vCPUs (AMD EPYC).", "Our DFT code, HSE06 single point with band energies (11 atoms, 32 k-points, bands at 4 k-points): 83 s on 16 vCPUs (AMD EPYC).", "Our DFT code, r²SCAN single point with band energies (11 atoms, 72 k-points, bands at 4 k-points): 14 s on 4 vCPUs (AMD EPYC).", "Our DFT code, r²SCAN DFPT Γ-point phonons, permittivity and Born charges with their ground state (11 atoms, 64 k-points, further k-points of its own for the field's response): 47 s on 16 vCPUs (AMD EPYC).", "pydefect, finite-size charge corrections, 44 runs: 2 to 4 s each on 4 vCPUs, summing to 91 s.", "Its runs, timed or not, include those on the perfect crystal, and the semilocal search for the defect's structures."]}}